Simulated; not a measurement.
{"formula": "TbSb2", "space_group": "Cmce", "property": "plasma frequency and Fermi velocity", "method": {"name": "r²SCAN+rVV10", "program": "Our DFT code and BoltzTraP2 26.3.1", "known_error": "In our tests on 28 metals, its plasma frequencies missed the measured ones by 13% in the median and were mostly too high, most of all in the magnets Fe and FeSn, at 1.7 and 2.6 times the measured."}, "notes": ["BoltzTraP2 interpolated the bands from 14880 irreducible k-points. The sums over the Fermi surface are at 300 K, without spin–orbit coupling. The plasma frequency is Drude's, unscreened. All electrons are taken to have one mean free path λ, which isn't calculated. Correlations that make electrons heavier are left out.", "The remaining notes are on the crystal's structure and ground state.", "Tb is calculated as trivalent, with its 4f electrons held in the core, so their moment and levels are left out. Its PAW file is pslibrary's, regenerated with an added f projector that was set by agreement with VASP.", "The ground state's values with spin–orbit coupling are our DFT code's without it, plus the changes that VASP finds in r²SCAN, since our DFT code can't add it with our PAW files that hold 4f electrons in the core."], "caution": "Some of these results are doubtful; see the notes after them.", "structure": {"cell": {"a": 6.14, "b": 5.994, "c": 17.933}, "sites": [["Tb", "8f", 0, 0.1458, 0.1107], ["Sb", "8e", 0.25, 0.3775, 0.25], ["Sb", "8f", 0, 0.1408, 0.4368]], "relaxed_in": "r²SCAN+rVV10", "starting_structure": "a calculated one from the Materials Project"}, "values": {"plasma_frequency_eV": 3.9, "rms_fermi_velocity_1e5_m_per_s": 8.07, "resistivity_times_mean_free_path_1e-16_ohm_m2": 30.1, "lowest_plasma_frequency_eV": 1.32, "highest_plasma_frequency_eV": 5.5, "resistivity_times_mean_free_path_along_best_axis_1e-16_ohm_m2": 17.0, "resistivity_times_mean_free_path_along_worst_axis_1e-16_ohm_m2": 151}, "ground_state": {"method": "r²SCAN+rVV10", "program": "our DFT code", "energy_above_hull_meV_per_atom": 28, "magnetic_order_without_4f_moments": "none"}, "notes_on_the_results": {"notes": ["The plasma frequency is 5.50 eV along a, 3.71 along b and 1.32 along c, with a root mean square of 3.90. On their own k-mesh, these sums have 0.25 states per eV and atom at the Fermi level.", "The resistivity times λ is 17.0 × 10⁻¹⁶ Ω m² along a, 29.1 along b and 151 along c, with a harmonic mean of 30.1.", "These figures aren't quite converged: between the two densest k-meshes that were used, the lowest, the middle and the highest plasma frequency differ by 0.03, 0.25 and 0.10 eV, and their root mean square by 1%."]}, "run_times": {"this_property": ["Our DFT code, r²SCAN+rVV10 single point with band energies, 25 runs (12 atoms, 196 k-points): from 20 s (bands at 124 k-points) to 2.4 min (bands at 1,014 k-points) on 16 vCPUs, summing to 32 min.", "BoltzTraP2, band interpolation and Boltzmann transport, 5 runs (12 atoms): from 5 s (8 bands, 62 irreducible k-points) to 23 s (8 bands, 2,028 irreducible k-points) on 4 vCPUs (Intel Xeon), summing to 49 s.", "BoltzTraP2, band interpolation and Boltzmann transport, 2 runs (12 atoms, 8 bands): 1.8 min (5,324 irreducible k-points) and 15 min (14,880 irreducible k-points) on 32 vCPUs.", "Together these used 18 vCPU-hours."]}}